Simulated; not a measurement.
{"formula": "LuCuSeS", "space_group": "P3m1", "property": "effective masses", "method": {"name": "r²SCAN without spin–orbit coupling or phonons, as the bare bands' conductivity masses, averaged over each edge's carriers at 300 K", "program": "The DFT code and BoltzTraP2 26.3.1", "known_error": "In our tests against HSE06 with spin–orbit coupling, r²SCAN's mean masses were 8% off for the electrons of 12 semiconductors and 13% off for the holes of nine, which were mostly too light."}, "notes": ["A carrier's mass is the harmonic mean over directions.", "The distance to the next band is the least at one k-point, among the states within 0.1 eV of the edge.", "Spin–orbit coupling splits a degenerate valence top, and can make the holes' density-of-states mass lighter.", "The remaining notes are on the crystal's structure and ground state.", "r²SCAN puts Cu's and Ag's filled d levels too high, so such a compound's gap is typically 0.6 to 1.1 eV too narrow, and can close."], "values": {"electron_mass_mₑ": 0.77, "electron_masses_by_direction_mₑ": {"in the ab plane": 0.53, "along c": 13}, "electron_density_of_states_mass_mₑ": 3.8, "effective_density_of_conduction_states_at_300_K_per_cm3": 1.9e+20, "conduction_bottom_at": "L", "distance_to_the_next_conduction_band_eV": 1.77, "hole_mass_mₑ": 0.67, "hole_masses_by_direction_mₑ": {"in the ab plane": 0.56, "along c": 1.1}, "hole_density_of_states_mass_mₑ": 1.1, "effective_density_of_valence_states_at_300_K_per_cm3": 3e+19, "valence_top_at": "Γ", "distance_to_the_next_valence_band_eV": 0.0}, "structure": {"cell": {"a": 3.961, "c": 6.172}, "sites": [["Lu", "1a", 0, 0, 0], ["Cu", "1b", "1/3", "2/3", 0.4179], ["Se", "1c", "2/3", "1/3", 0.2802], ["S", "1b", "1/3", "2/3", 0.7857]], "relaxed_in": "r²SCAN", "starting_structure": "a calculated one, made by putting other elements into a structure from the Materials Project or the Crystallography Open Database and relaxing it with the learned potential PET-OMat"}, "ground_state": {"method": "r²SCAN", "program": "dft", "energy_above_hull_meV_per_atom": 8, "magnetic_order": "none"}, "notes_on_the_results": {"notes": ["Two bands meet at the valence top, to within 5 meV.", "The interpolation failed our checks on a uniform k-mesh of 756 points, so these masses are from one of 2,250, with any finer points near the band edges."]}, "run_times": {"this_property": ["r²SCAN single point with band energies, 8 runs (4 atoms, 144 k-points): from 12 s (bands at 288 k-points) to 37 s (bands at 320 k-points) on 4 vCPUs (Intel Xeon), summing to 3.0 min.", "r²SCAN single point with band energies, 2 runs (4 atoms, 144 k-points): 12 s (bands at 760 k-points) and 12 s (bands at 733 k-points) on 16 vCPUs (Intel Xeon).", "BoltzTraP2, band interpolation and Boltzmann transport (4 atoms, 4 bands, 578 irreducible k-points): 9 s on 4 vCPUs (AMD EPYC).", "BoltzTraP2, band interpolation and Boltzmann transport (4 atoms, 4 bands, 1,691 irreducible k-points): 45 s on 32 vCPUs (AMD EPYC).", "Together these used 43 vCPU-minutes."]}}